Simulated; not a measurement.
{"formula": "YAgIn6", "space_group": "Cmmm", "property": "orbital make-up of the electronic states", "method": {"name": "r²SCAN, with Löwdin's projections of the states", "program": "our DFT code", "known_error": "In our tests on 61 crystals, our DFT code and VASP agreed within 0.05 eV on a centre and 1 point on a share nine times in ten, but another choice of orbitals often changes a share by 10 to 60% of itself, and typically moves a centre by 0.1 eV, or by 0.3 for an early metal's d and 0.7 for a metal's p."}, "notes": ["Our DFT code projects the states on free atoms' orbitals, made orthogonal by Löwdin's method, and our own script averages over energy, so counts and shares are approximate.", "A shell's centre is the mean energy of the middle 80% of its filled states, over all its element's atoms, and its marks are the means around their 10% and 90% points. Its count includes its share of the bonds, so a formally empty shell has one too.", "Energies are from the Fermi level, and states are counted down to −12 eV, or −17 for Y 4d, In 5s and In 5p. A shell may have gaps between its marks, so its centre is a mean and needn't be a level. Weight in a distant band can pull a mark far out, and the centre too.", "Densities of states are of both spins, and are converged to about 5%, except beside narrow peaks and in dips. Those at the Fermi level are averaged over about 0.1 eV, so beside a steep edge they take in its tail.", "The rest of the states lies in shells that aren't named, such as most elements' outer s, or in no orbital, as between the atoms. Most metals' empty p shells aren't projected on, so their neighbours' counts and shares take in part of that weight.", "The d shell of Y is wide enough to take in part of the neighbours' states, so its weight in the filled states and at the Fermi level can be too high.", "These states are calculated without spin–orbit coupling, which would split In 5p."], "values": {"filled_shells": {"Y 4d": {"electrons_per_atom": 2.3, "centre_eV": -2.23, "lower_mark_eV": -5.9, "upper_mark_eV": -0.3}, "Ag 4d": {"electrons_per_atom": 9.8, "centre_eV": -5.09, "lower_mark_eV": -5.8, "upper_mark_eV": -4.3}, "In 5s": {"electrons_per_atom": 1.2, "centre_eV": -5.22, "lower_mark_eV": -8.5, "upper_mark_eV": -1.3}, "In 5p": {"electrons_per_atom": 1.9, "centre_eV": -3.3, "lower_mark_eV": -7.5, "upper_mark_eV": -0.6}}, "states_at_the_fermi_level_per_eV_per_atom": 0.49, "mean_states_per_eV_per_atom_in_ranges_from_the_fermi_level": {"−1.5 to 0 eV": 0.43, "−0.3 to 0 eV": 0.43, "0 to 0.3 eV": 0.43, "0 to 1.5 eV": 0.46}, "shares_at_the_fermi_level_percent": {"In 5p": 55, "Y 4d": 22, "In 5s": 17, "Ag 4d": 1, "the rest": 5}, "states_at_the_fermi_level_per_eV_per_atom_of_its_element": {"Y 4d": 0.85, "Ag 4d": 0.052, "In 5s": 0.11, "In 5p": 0.36}}, "structure": {"cell": {"a": 7.486, "b": 10.846, "c": 4.848}, "sites": [["Y", "2a", 0, 0, 0], ["Ag", "2b", 0.5, 0, 0], ["In", "4e", 0.25, 0.25, 0], ["In", "4h", 0.2993, 0, 0.5], ["In", "4j", 0, 0.2079, 0.5]], "relaxed_in": "r²SCAN", "starting_structure": "a calculated one from the Alexandria database"}, "ground_state": {"method": "r²SCAN", "program": "our DFT code", "energy_above_hull_meV_per_atom": 89, "magnetic_order": "none"}, "notes_on_the_results": {"notes": ["Within 1.5 eV of the Fermi level the density of states, per eV and atom and averaged over about 0.1 eV, is highest (0.54) at +1.30 eV. Within 1.5 eV of the Fermi level it is lowest (0.39) at −0.30 eV."]}, "run_times": {"this_property": ["Our DFT code, r²SCAN single point with density of states (8 atoms, 288 k-points, 1,694-point k-mesh for the density of states): 19 s on 16 vCPUs (AMD EPYC)."]}}